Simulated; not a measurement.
{"material": "amorphous SiO₂/largely crystalline HfO₂ with an oxide layer of 75% Ge and 25% B", "family": "dipole layers between amorphous silica and largely crystalline hafnia", "design": {"dopant": "Ge", "codopant": "B", "share": 25}, "added_cations_1e14_per_cm2": {"B": 1.81, "Ge": 5.44}, "method": "Learned potentials made this structure. NEP89 quenched the two films, and PET-MAD relaxed them, and then, with every mass set to 25 u, melted the middle of the stack at 5000 K, held it at 3200 K for 4.5 ps, cooled it to 1400 K in 9 ps and then to 100 K, and relaxed it. r²SCAN at 500 eV (PAW, Γ point, dipole correction) then relaxed it for up to 12 steps, towards 0.12 eV/Å. Atoms tagged 0 stayed where the potentials put them, and those tagged 2 moved as one body. The undoped stacks' and crystalline oxides' values were calculated beforehand in the DFT code, with the same PAW files. A threshold shift is the vacuum step of a blank, which is the same stack with a layer of HfO₂, less this stack's.", "check_against_measurements": "This method missed its check: for six elements, differences between mean shifts were 0.32 V off, where 0.25 was allowed and predicting no change gives 0.44. That supports a large change's direction, and not its size. The other quantities are unchecked. No measured shift was compared for B. No measured shift was compared for Ge.", "limits": "There is no silicon channel, gate metal or fixed charge, and the layer was put at the interface by hand. The potentials have no explicit long-range electrostatics. PET-MAD's energies favour large dipoles more than r²SCAN's do, so it probably exaggerates differences between layers. The slab's free faces can set its gap. The melt's height is fixed by an assumed volume for each oxide, which the added thickness mostly repeats.", "note": "This is one small glass. Its step scatters from glass to glass by 0.6 to 1.2 V, depending on the layer, so only the mean of many is a prediction. A state's shares are as the DFT code divides it among the atoms, and another division would give other shares.", "zero_of_the_shifts": "The blank only adds HfO₂ to HfO₂, which should shift nothing, yet its vacuum step lies 0.26 ± 0.05 V from that of the stack with no layer, for an unknown cause. So the zero of these shifts is unsure by about that much, and those from the blank were mostly more negative than the measured ones. This layer's mean shift is negative from the blank and positive from the stack with no layer, so the calculation doesn't show which way it moves a threshold.", "threshold_shift_of_all_cells_V": {"mean": -0.161, "standard_error": 0.087, "cells": 124, "mean_from_the_stack_with_no_layer": 0.099}, "r2SCAN": {"vacuum_step_hafnia_less_silica_eV": -1.916, "slab_gap_eV": 4.24, "highest_filled_state_shares": {"O": 0.96, "Si": 0.01, "Hf": 0.02, "Ge": 0.01, "B": 0.0}, "lowest_empty_state_shares": {"O": 0.42, "Si": 0.0, "Hf": 0.55, "Ge": 0.03, "B": 0.0}, "threshold_shift_V": 0.372, "largest_force_left_eV_per_angstrom": 0.099, "dopants": {"B": {"effective_coordination_number": 2.96, "oxygen_bond_angstrom": 1.368, "share_of_its_oxygens_on_Si": 0.5, "share_of_its_oxygens_on_Hf": 0.33}, "Ge": {"effective_coordination_number": 4.11, "oxygen_bond_angstrom": 1.753, "share_of_its_oxygens_on_Si": 0.48, "share_of_its_oxygens_on_Hf": 0.33}}, "Si_O_Si_bridges": 40, "oxygens_on_one_Si": 16, "O_O_bonds": 0}, "structure_from_the_learned_potentials": {"cell_angstrom": [10.5, 10.5, 29.0], "elements": "O Si Si Si O O O Si O O O O O O O Si O O Si Si O O Si O O Si O O Si O Si O Si O Si O O O Si O O O O O Si Si O O O Si O O O O Si O O Si O O O O O Si O Si O Si Si Si O O O O O Hf O Hf O O Hf Hf Hf Hf Hf O O O Hf O O O O Hf O Hf O O O O O O O O O O O O O Hf O Hf Hf O Hf Hf O O O O Hf Hf O O O Hf O O Hf O Hf Hf Hf O O O Hf O O O O Hf O O Ge O Ge O O O Ge O Ge Ge Ge O O B B O O O O O O O O", "tags": "11101010011010101100010010001110100001111110111101101010100001010011101011112111111121212122222122121222122212212221111121112221112222112212212111111111111111111111111", "positions_angstrom": [[1.292, 0.84, 10.251], [6.668, 9.946, 10.578], [4.563, 7.312, 12.338], [6.634, 8.382, 7.755], [8.38, 2.571, 12.587], [3.826, 2.789, 9.07], [7.529, 9.082, 11.638], [9.465, 2.589, 8.523], [0.504, 2.255, 8.059], [7.674, 7.31, 13.524], [0.588, 7.996, 10.92], [0.215, 10.23, 8.017], [5.162, 10.242, 11.156], [9.564, 5.928, 6.336], [7.356, 0.927, 10.555], [0.152, 10.073, 6.381], [1.241, 4.698, 12.743], [7.228, 4.809, 11.584], [8.408, 1.641, 6.086], [4.251, 2.934, 7.53], [5.741, 6.997, 7.757], [4.352, 10.463, 16.384], [5.97, 5.375, 7.678], [7.142, 5.053, 6.614], [5.379, 6.575, 11.123], [5.689, 0.572, 6.348], [8.088, 7.968, 7.212], [10.138, 7.206, 8.646], [0.778, 0.667, 11.797], [4.686, 4.141, 11.076], [5.932, 5.095, 10.687], [8.391, 1.663, 7.721], [3.617, 3.023, 10.634], [6.766, 9.087, 9.197], [2.854, 0.858, 6.394], [1.548, 0.157, 5.722], [4.211, 0.313, 5.678], [2.054, 3.46, 10.706], [0.401, 6.697, 9.974], [10.143, 2.457, 17.618], [6.51, 3.969, 14.275], [1.589, 7.337, 13.329], [4.292, 6.35, 13.654], [4.683, 4.481, 7.231], [1.73, 8.29, 12.045], [7.026, 8.698, 13.121], [7.319, 9.888, 14.177], [9.339, 2.494, 10.114], [3.076, 2.492, 6.469], [8.618, 1.636, 11.281], [1.91, 5.981, 10.149], [6.43, 4.784, 9.114], [10.235, 5.339, 10.677], [9.149, 4.119, 8.126], [9.906, 3.645, 16.437], [2.651, 0.53, 8.004], [5.435, 8.485, 13.02], [9.586, 7.378, 7.112], [9.504, 0.503, 5.688], [8.792, 3.213, 5.687], [6.974, 1.133, 5.497], [5.928, 1.138, 13.298], [6.045, 9.573, 6.842], [4.626, 0.63, 12.446], [5.433, 1.809, 7.385], [8.686, 4.574, 6.632], [3.822, 1.813, 11.678], [1.238, 7.622, 14.879], [1.246, 4.787, 11.114], [1.196, 0.878, 8.638], [9.671, 0.502, 11.752], [10.424, 8.464, 6.215], [4.976, 2.824, 16.31], [10.078, 10.402, 17.846], [1.27, 2.303, 19.746], [8.415, 6.388, 18.045], [10.217, 1.007, 21.687], [3.158, 3.54, 19.311], [2.151, 8.855, 15.398], [8.496, 7.643, 19.806], [5.09, 1.072, 17.85], [10.212, 3.765, 19.434], [10.244, 8.922, 19.342], [6.693, 9.028, 19.399], [6.717, 4.786, 23.076], [8.483, 4.872, 19.502], [4.968, 8.738, 23.44], [6.838, 10.434, 17.895], [4.968, 7.37, 21.97], [3.22, 7.262, 17.945], [3.213, 3.535, 21.49], [6.717, 6.253, 21.681], [10.22, 3.535, 21.493], [10.216, 4.784, 23.079], [3.215, 1.006, 21.685], [8.452, 1.007, 18.32], [4.964, 3.488, 23.441], [1.47, 8.734, 23.442], [10.274, 7.452, 17.944], [10.216, 6.254, 21.686], [5.052, 2.413, 19.794], [1.469, 3.487, 23.453], [1.466, 0.677, 23.502], [8.467, 0.681, 23.501], [4.438, 5.377, 15.862], [8.463, 5.932, 23.5], [6.724, 3.533, 21.493], [4.968, 0.679, 23.494], [4.678, 4.855, 19.056], [4.967, 2.12, 21.969], [6.724, 8.783, 21.487], [1.336, 1.077, 17.854], [1.466, 7.369, 21.967], [1.466, 5.931, 23.5], [8.468, 7.371, 21.968], [1.437, 6.248, 17.879], [3.213, 1.857, 18.143], [1.449, 4.878, 19.464], [2.548, 4.229, 17.329], [1.45, 7.613, 19.857], [10.217, 10.031, 23.073], [3.26, 8.687, 19.414], [1.744, 9.978, 18.984], [2.982, 3.278, 14.432], [3.219, 6.255, 21.685], [6.719, 10.034, 23.072], [10.219, 8.783, 21.486], [1.831, 0.953, 15.94], [6.566, 3.863, 19.304], [8.488, 10.127, 19.768], [1.466, 2.122, 21.976], [8.469, 2.124, 21.974], [3.216, 10.03, 23.072], [8.472, 3.489, 23.451], [1.091, 1.869, 12.843], [8.56, 2.349, 19.834], [3.216, 4.783, 23.077], [6.72, 1.005, 21.682], [8.384, 3.586, 16.048], [4.969, 5.931, 23.503], [8.47, 8.737, 23.443], [5.178, 6.549, 17.633], [3.216, 8.782, 21.485], [5.054, 7.587, 19.806], [1.363, 3.301, 13.77], [9.141, 5.121, 13.699], [8.906, 6.67, 14.544], [4.768, 10.078, 19.252], [0.376, 3.436, 15.203], [1.443, 9.837, 12.4], [3.567, 3.859, 15.944], [10.13, 7.898, 14.779], [3.034, 10.359, 15.247], [6.737, 3.021, 15.775], [7.805, 4.163, 13.08], [1.507, 6.376, 15.865], [10.186, 4.891, 17.484], [6.761, 0.627, 14.267], [4.634, 6.484, 14.979], [6.701, 5.179, 17.755], [6.803, 7.72, 17.901], [6.85, 2.461, 17.792], [7.119, 1.344, 15.375], [5.146, 7.459, 15.736], [8.314, 6.375, 16.099], [3.628, 0.063, 13.603], [3.274, 8.006, 11.634]]}, "structure_after_r2SCAN": {"cell_angstrom": [10.5, 10.5, 29.0], "elements": "O Si Si Si O O O Si O O O O O O O Si O O Si Si O O Si O O Si O O Si O Si O Si O Si O O O Si O O O O O Si Si O O O Si O O O O Si O O Si O O O O O Si O Si O Si Si Si O O O O O Hf O Hf O O Hf Hf Hf Hf Hf O O O Hf O O O O Hf O Hf O O O O O O O O O O O O O Hf O Hf Hf O Hf Hf O O O O Hf Hf O O O Hf O O Hf O Hf Hf Hf O O O Hf O O O O Hf O O Ge O Ge O O O Ge O Ge Ge Ge O O B B O O O O O O O O", "tags": "11101010011010101100010010001110100001111110111101101010100001010011101011112111111121212122222122121222122212212221111121112221112222112212212111111111111111111111111", "positions_angstrom": [[1.322, 0.756, 10.236], [6.662, 9.936, 10.554], [4.595, 7.268, 12.236], [6.634, 8.382, 7.755], [8.383, 2.418, 12.59], [3.826, 2.789, 9.07], [7.522, 9.073, 11.61], [9.465, 2.589, 8.523], [0.504, 2.255, 8.059], [7.693, 7.187, 13.381], [0.62, 7.941, 10.853], [0.215, 10.23, 8.017], [5.142, 10.2, 11.079], [9.564, 5.928, 6.336], [7.335, 0.917, 10.513], [0.152, 10.073, 6.381], [1.29, 4.627, 12.666], [7.14, 4.604, 11.57], [8.408, 1.641, 6.086], [4.251, 2.934, 7.53], [5.741, 6.997, 7.757], [4.395, 10.246, 16.14], [5.97, 5.375, 7.678], [7.142, 5.053, 6.614], [5.486, 6.59, 11.049], [5.689, 0.572, 6.348], [8.088, 7.968, 7.212], [10.138, 7.206, 8.646], [0.75, 0.538, 11.743], [4.558, 4.249, 11.032], [5.909, 5.062, 10.664], [8.391, 1.663, 7.721], [3.603, 3.025, 10.618], [6.766, 9.087, 9.197], [2.854, 0.858, 6.394], [1.548, 0.157, 5.722], [4.211, 0.313, 5.678], [2.01, 3.366, 10.654], [0.41, 6.64, 9.93], [10.215, 2.198, 17.389], [6.511, 3.842, 14.257], [1.658, 7.186, 13.187], [4.322, 6.224, 13.485], [4.683, 4.481, 7.231], [1.77, 8.212, 11.961], [7.037, 8.595, 13.062], [7.353, 9.735, 14.159], [9.354, 2.468, 10.116], [3.076, 2.492, 6.469], [8.626, 1.559, 11.241], [1.91, 5.902, 10.062], [6.43, 4.784, 9.114], [10.235, 5.297, 10.642], [9.149, 4.119, 8.126], [10.001, 3.415, 16.244], [2.651, 0.53, 8.004], [5.439, 8.421, 12.982], [9.586, 7.378, 7.112], [9.504, 0.503, 5.688], [8.792, 3.213, 5.687], [6.974, 1.133, 5.497], [5.944, 0.983, 13.261], [6.045, 9.573, 6.842], [4.641, 0.584, 12.367], [5.433, 1.809, 7.385], [8.686, 4.574, 6.632], [3.904, 1.835, 11.651], [1.271, 7.436, 14.73], [1.244, 4.723, 11.039], [1.196, 0.878, 8.638], [9.65, 0.38, 11.651], [10.424, 8.464, 6.215], [4.998, 2.64, 16.216], [10.143, 10.122, 17.604], [1.313, 1.996, 19.517], [8.477, 6.099, 17.829], [10.277, 0.672, 21.436], [3.208, 3.257, 19.08], [2.179, 8.67, 15.264], [8.559, 7.328, 19.582], [5.146, 0.821, 17.602], [10.261, 3.468, 19.211], [10.304, 8.637, 19.094], [6.74, 8.754, 19.159], [6.777, 4.452, 22.825], [8.515, 4.561, 19.282], [5.029, 8.404, 23.189], [6.873, 10.188, 17.694], [5.029, 7.036, 21.719], [3.281, 6.977, 17.723], [3.273, 3.201, 21.239], [6.777, 5.919, 21.43], [10.281, 3.201, 21.242], [10.277, 4.45, 22.828], [3.275, 0.672, 21.434], [8.516, 0.716, 18.055], [5.024, 3.154, 23.189], [1.53, 8.4, 23.191], [10.32, 7.186, 17.713], [10.276, 5.92, 21.434], [5.136, 2.108, 19.551], [1.529, 3.153, 23.201], [1.526, 0.343, 23.251], [8.527, 0.346, 23.25], [4.428, 5.183, 15.667], [8.524, 5.598, 23.248], [6.784, 3.199, 21.242], [5.028, 0.344, 23.243], [4.744, 4.567, 18.871], [5.028, 1.785, 21.718], [6.785, 8.448, 21.236], [1.382, 0.803, 17.661], [1.526, 7.035, 21.716], [1.526, 5.597, 23.248], [8.528, 7.037, 21.717], [1.496, 5.977, 17.697], [3.259, 1.55, 17.97], [1.505, 4.57, 19.275], [2.587, 3.972, 17.131], [1.507, 7.289, 19.604], [10.277, 9.697, 22.822], [3.313, 8.403, 19.171], [1.78, 9.673, 18.767], [3.096, 3.09, 14.196], [3.279, 5.921, 21.434], [6.78, 9.7, 22.821], [10.279, 8.449, 21.235], [1.863, 0.78, 15.745], [6.605, 3.598, 19.106], [8.549, 9.815, 19.499], [1.526, 1.788, 21.725], [8.529, 1.789, 21.723], [3.276, 9.696, 22.82], [8.532, 3.155, 23.2], [1.041, 1.757, 12.76], [8.647, 2.014, 19.596], [3.276, 4.449, 22.826], [6.781, 0.671, 21.431], [8.515, 3.322, 15.768], [5.029, 5.597, 23.251], [8.531, 8.403, 23.192], [5.242, 6.284, 17.434], [3.276, 8.448, 21.234], [5.113, 7.284, 19.556], [1.45, 3.183, 13.608], [9.176, 4.977, 13.511], [8.949, 6.516, 14.353], [4.807, 9.772, 18.983], [0.553, 3.323, 15.082], [1.408, 9.724, 12.385], [3.613, 3.64, 15.742], [10.171, 7.736, 14.605], [3.04, 10.178, 15.055], [6.796, 2.88, 15.733], [7.793, 4.003, 13.05], [1.535, 6.175, 15.69], [10.236, 4.639, 17.319], [6.774, 0.464, 14.228], [4.672, 6.298, 14.806], [6.746, 4.882, 17.486], [6.881, 7.447, 17.684], [6.951, 2.251, 17.592], [7.102, 1.176, 15.338], [5.233, 7.236, 15.574], [8.385, 6.13, 15.895], [3.592, -0.037, 13.431], [3.313, 7.966, 11.527]]}, "run_times": ["melt and quench of 2 cells with the learned potential PET-MAD, 64 runs (167 atoms): 2,628 to 5,734 s each on 4 vCPUs (AMD EPYC, Intel Xeon).", "r²SCAN relaxation, 127 runs (167 atoms): 89 to 947 s each on 16 vCPUs (AMD EPYC, Intel Xeon).", "HSE06 single point, 4 runs (167 atoms): 550 to 1,149 s each on 16 vCPUs (AMD EPYC, Intel Xeon)."]}